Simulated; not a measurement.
{"formula": "C12H16Cl2N4O5", "space_group": "P-1", "property": "Bader charges", "method": {"name": "r²SCAN+rVV10, with Bader's analysis of the density", "program": "our DFT code", "known_error": "In our tests on over 100 crystals, our DFT code's and VASP's mean charges of an element differed by 0.01 e in the median, and by about 0.3 e at most, in perchlorates, where our DFT code's match a calculation with all the electrons."}, "notes": ["Sites are numbered by element in the order of the structure's list, and are given only where an element's atoms differ by 0.05 e or more.", "A Bader charge is not an oxidation state: in a salt it's usually smaller, and in an alloy it also counts how the atoms share the space.", "Our own script averages the atoms' charges, and gives any maximum of the density on a bond between two like atoms of a non-metal or metalloid to those atoms.", "The remaining notes are on the crystal's structure and ground state.", "In a crystal of molecules, the gap in r²SCAN+rVV10 was typically 35 to 45% narrower than by G₀W₀ in our tests."], "structure": {"cell": {"a": 7.744, "b": 9.028, "c": 10.946, "alpha": 80.75, "beta": 80.99, "gamma": 83.11}, "sites": [["C", "2i", 0.0215, 0.2498, 0.3028], ["C", "2i", 0.0211, 0.713, 0.8182], ["C", "2i", 0.0703, 0.6702, 0.6074], ["C", "2i", 0.1499, 0.5985, 0.8487], ["C", "2i", 0.1575, 0.1085, 0.7258], ["C", "2i", 0.1866, 0.0702, 0.8499], ["C", "2i", 0.1923, 0.5604, 0.9775], ["C", "2i", 0.241, 0.5168, 0.7531], ["C", "2i", 0.2479, 0.0226, 0.6399], ["C", "2i", 0.3061, 0.951, 0.8864], ["C", "2i", 0.3369, 0.9091, 0.0176], ["C", "2i", 0.4023, 0.8672, 0.7939], ["H", "2i", 0.0485, 0.2254, 0.109], ["H", "2i", 0.0491, 0.6892, 0.5106], ["H", "2i", 0.0661, 0.203, 0.697], ["H", "2i", 0.1224, 0.1604, 0.3261], ["H", "2i", 0.1145, 0.135, 0.9199], ["H", "2i", 0.1449, 0.6241, 0.1408], ["H", "2i", 0.2243, 0.6929, 0.2999], ["H", "2i", 0.2313, 0.5181, 0.3228], ["H", "2i", 0.2338, 0.0398, 0.5417], ["H", "2i", 0.2631, 0.9523, 0.1835], ["H", "2i", 0.2619, 0.5004, 0.5665], ["H", "2i", 0.3988, 0.3671, 0.8548], ["H", "2i", 0.4243, 0.3503, 0.6959], ["H", "2i", 0.4171, 0.3013, 0.2565], ["H", "2i", 0.4312, 0.8443, 0.6084], ["H", "2i", 0.4479, 0.279, 0.0966], ["O", "2i", 0.109, 0.6537, 0.0537], ["O", "2i", 0.168, 0.608, 0.2817], ["O", "2i", 0.2331, 0.9889, 0.0965], ["O", "2i", 0.2935, 0.452, 0.0107], ["O", "2i", 0.4486, 0.8093, 0.0508], ["N", "2i", 0.1969, 0.5605, 0.6363], ["N", "2i", 0.3649, 0.4036, 0.7685], ["N", "2i", 0.3636, 0.906, 0.675], ["N", "2i", 0.4773, 0.2466, 0.1845], ["Cl", "2i", 0.3072, 0.8786, 0.3575], ["Cl", "2i", 0.3642, 0.3481, 0.4496]], "relaxed_in": "r²SCAN+rVV10", "starting_structure": "a measured one from the Crystallography Open Database"}, "values": {"mean_charges_e": {"C": 0.56, "H": 0.4, "O": -1.24, "N": -1.33, "Cl": -0.76}, "charges_of_unlike_sites_e": {"C1": 0.04, "C2": -0.02, "C3": 0.48, "C4": 0.02, "C5": 0.06, "C6": 0.0, "C7": 1.68, "C8": 1.15, "C9": 0.47, "C10": 0.03, "C11": 1.67, "C12": 1.15, "H1": 0.13, "H2": 0.14, "H3": 0.11, "H4": 0.12, "H5": 0.12, "H6": 0.66, "H7": 0.61, "H8": 0.61, "H9": 0.16, "H10": 0.62, "H11": 0.51, "H12": 0.53, "H13": 0.48, "H14": 0.48, "H15": 0.5, "H16": 0.54, "N1": -1.36, "N2": -1.31, "N3": -1.35, "N4": -1.33}, "mean_basin_volumes_Å3": {"C": 8.6, "H": 3.6, "O": 16.9, "N": 14.5, "Cl": 33.1}}, "ground_state": {"method": "r²SCAN+rVV10", "program": "our DFT code", "energy_above_hull_meV_per_atom": 156, "magnetic_order": "none"}, "run_times": {"this_property": ["Our DFT code, r²SCAN+rVV10 single point with Bader charges (78 atoms, 60 k-points): 62 s on 16 vCPUs (Intel Xeon)."]}}